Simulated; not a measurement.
{"formula": "Zn5In2S8", "space_group": "I-4m2", "property": "effective masses", "method": {"name": "r²SCAN without spin–orbit coupling or phonons, as the bare bands' conductivity masses, averaged over each edge's carriers at 300 K", "program": "The DFT code and BoltzTraP2 26.3.1", "known_error": "In our tests against HSE06 with spin–orbit coupling, r²SCAN's mean masses were 8% off for the electrons of 12 semiconductors and 13% off for the holes of nine, which were mostly too light."}, "notes": ["A carrier's mass is the harmonic mean over directions.", "The distance to the next band is the least at one k-point, among the states within 0.1 eV of the edge.", "The remaining notes are on the crystal's structure and ground state.", "The gap in r²SCAN is typically 20 to 30% too narrow, by our tests."], "structure": {"cell": {"a": 7.689, "c": 10.97}, "sites": [["Zn", "2a", 0, 0, 0], ["Zn", "8h", 0.2386, 0.7386, 0.25], ["In", "4f", 0, 0.5, 0.0112], ["S", "8i", 0.2282, 0, 0.6255], ["S", "8i", 0.2428, 0, 0.1299]], "relaxed_in": "r²SCAN", "starting_structure": "a calculated one, made by putting other elements into a structure from the Materials Project or the Crystallography Open Database and relaxing it with the learned potential PET-OMat"}, "values": {"electron_mass_mₑ": 0.21, "electron_density_of_states_mass_mₑ": 0.2, "effective_density_of_conduction_states_at_300_K_per_cm3": 2.3e+18, "conduction_bottom_at": "Γ", "distance_to_the_next_conduction_band_eV": 0.48, "hole_mass_mₑ": 1.2, "hole_masses_by_direction_mₑ": {"in the ab plane": 1.2, "along c": 1.1}, "hole_density_of_states_mass_mₑ": 1.6, "effective_density_of_valence_states_at_300_K_per_cm3": 5.1e+19, "valence_top_at": "Γ", "distance_to_the_next_valence_band_eV": 0.01}, "ground_state": {"method": "r²SCAN", "program": "dft", "energy_above_hull_meV_per_atom": 27, "magnetic_order": "none"}, "run_times": {"this_property": ["r²SCAN single point with band energies (15 atoms, 3×3×3 k-mesh, bands at 27 k-points): 17 s on 4 vCPUs (AMD EPYC).", "r²SCAN single point with band energies, 5 runs (15 atoms, 3×3×3 k-mesh): from 11 s (bands at 49 k-points) to 31 s (bands at 252 k-points) on 16 vCPUs (AMD EPYC), summing to 2.0 min.", "BoltzTraP2, band interpolation and Boltzmann transport (15 atoms, 4 bands, 424 irreducible k-points): 11 s on 4 vCPUs (AMD EPYC).", "Together these used 34 vCPU-minutes."]}}